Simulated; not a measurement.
{"formula": "Co2Sc2O7", "space_group": "I4_1/a", "property": "effective masses", "method": {"name": "r²SCAN+U without spin–orbit coupling or phonons, as the bare bands' conductivity masses, averaged over each edge's carriers at 300 K", "program": "The DFT code and BoltzTraP2 26.3.1"}, "notes": ["A carrier's mass is the harmonic mean over directions.", "The distance to the next band is the least at one k-point, among the states within 0.1 eV of the edge.", "The masses are averaged over magnetic domains.", "The moments are held in their order, which a real crystal may have lost at 300 K. Another order, even of nearly the same energy, can halve or double a heavy mass.", "These masses can depend strongly on the U, and with the same U two codes differed by a quarter in one of our tests. Real carriers in such a crystal may hop as small polarons, which are left out.", "Coordinates of k are in the reciprocal axes of the conventional cell.", "The remaining notes are on the crystal's structure and ground state.", "In our tests on oxides, the gap in r²SCAN with a U missed measured ones by 0.5 eV on average, and was about as often too wide as too narrow.", "r²SCAN+U can choose the wrong magnetic order, or give one to a crystal that really has none.", "With a U, an order of the d orbitals can distort a crystal far more than it really does."], "caution": "Some of these results are doubtful; see the notes after them.", "values": {"electron_mass_mₑ": 1.0, "electron_density_of_states_mass_mₑ": 1.0, "effective_density_of_conduction_states_at_300_K_per_cm3": 2.7e+19, "conduction_bottom_at": "Γ", "distance_to_the_next_conduction_band_of_its_spin_eV": 0.09, "hole_mass_mₑ": 3.1, "hole_masses_by_direction_mₑ": {"in the ab plane": 3.3, "along c": 2.8}, "hole_density_of_states_mass_mₑ": 4.9, "effective_density_of_valence_states_at_300_K_per_cm3": 2.7e+20, "valence_top_at": "zone-boundary point k = (0.5, 0.5, 0)", "distance_to_the_next_valence_band_of_its_spin_eV": 0.0}, "structure": {"origin_choice": 2, "cell": {"a": 6.701, "c": 9.494}, "sites": [["Co", "8c", 0, 0, 0], ["Sc", "8d", 0, 0, 0.5], ["O", "4b", 0, 0.25, 0.625], ["O", "8e", 0, 0.25, 0.3335], ["O", "16f", 0.2087, 0.0404, 0.1281]], "relaxed_in": "r²SCAN+U (U = 2.3 eV on Co)", "starting_structure": "a guess, made by putting other elements into another crystal's structure, and relaxing or resizing it with learned potentials"}, "ground_state": {"method": "r²SCAN+U", "program": "dft", "energy_above_hull_meV_per_atom": 67, "magnetic_order": "antiferromagnetic"}, "notes_on_the_results": {"notes": ["The gap of these bands, 1.30 eV, is well under HSE06's, 2.30, but HSE06 can overstate the gaps of such compounds, so either may be the nearer.", "The remaining notes are on the crystal's structure and ground state.", "The crystal's structure is within 0.1 Å of space group Fd-3m.", "The crystal's relaxation began in space group Fd-3m with 22 atoms in the primitive cell, and didn't keep that symmetry."], "on_the_method": {"known_error": "We have no test on magnets or on bands as narrow as its holes', whose masses depend strongly on the functional and the U, and whose real carriers often hop as small polarons."}}, "run_times": {"this_property": ["r²SCAN+U single point with band energies, 5 runs (22 atoms, 192 k-points, spin-polarised): from 88 s (bands at 112 k-points) to 2.4 min (bands at 309 k-points) on 16 vCPUs (AMD EPYC), summing to 9.4 min.", "BoltzTraP2, band interpolation and Boltzmann transport (22 atoms, 14 bands, 649 irreducible k-points): 22 s on 4 vCPUs (AMD EPYC).", "Together these used 2.5 vCPU-hours."]}}